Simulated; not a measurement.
{"formula": "SrV13O18", "space_group": "P1", "property": "vacancy", "of": {"defect": "V vacancy", "site": ["V", "1a", 0.9244, 0.8115, 0.4909], "charge": 0}, "method": {"name": "r²SCAN+U (U = 1 eV on V) supercell, relaxed in a fixed cell", "program": "dft", "known_error": ""}, "notes": ["It is in an antiferromagnetic supercell of 128 atoms that repeats every 8.7 Å.", "With a U, the energy of elemental V has a shift that is fitted to measured formation enthalpies.", "In the compound the chemical potential of V is at most its element's, and wherever it is lower, the vacancy costs less by as much.", "Only the neutral defect was calculated, though in a crystal with a gap a charged one may cost less.", "An element's sites are numbered in the order in which the structure lists them.", "The remaining notes are on the crystal's structure and ground state.", "In our tests on oxides, the gap in r²SCAN with a U missed measured ones by 0.5 eV on average, and was about as often too wide as too narrow.", "r²SCAN+U can choose the wrong magnetic order, or give one to a crystal that really has none.", "With a U, an order of the d orbitals can distort a crystal far more than it really does."], "caution": "Some of these results are doubtful; see the notes after them.", "structure": {"cell": {"a": 7.136, "b": 7.753, "c": 7.77, "alpha": 110.53, "beta": 107.2, "gamma": 108.67}, "sites": [["Sr", "1a", 0, 0, 0], ["V", "1a", 0.0537, 0.1978, 0.4991], ["V", "1a", 0.1024, 0.6746, 0.1858], ["V", "1a", 0.234, 0.6434, 0.584], ["V", "1a", 0.329, 0.5727, 0.943], ["V", "1a", 0.3662, 0.0501, 0.619], ["V", "1a", 0.4249, 0.5103, 0.3079], ["V", "1a", 0.4872, 0.9987, 0.989], ["V", "1a", 0.5568, 0.4887, 0.6765], ["V", "1a", 0.6064, 0.9557, 0.368], ["V", "1a", 0.6492, 0.4276, 0.052], ["V", "1a", 0.7453, 0.3729, 0.4178], ["V", "1a", 0.8635, 0.3087, 0.7937], ["V", "1a", 0.9244, 0.8115, 0.4909], ["O", "1a", 0.0399, 0.4603, 0.6765], ["O", "1a", 0.0878, 0.9371, 0.3538], ["O", "1a", 0.1522, 0.4205, 0.0463], ["O", "1a", 0.2012, 0.9016, 0.7418], ["O", "1a", 0.255, 0.3772, 0.4229], ["O", "1a", 0.3149, 0.828, 0.1012], ["O", "1a", 0.3624, 0.3302, 0.7753], ["O", "1a", 0.3889, 0.7817, 0.4429], ["O", "1a", 0.4591, 0.2623, 0.1531], ["O", "1a", 0.5135, 0.7357, 0.8428], ["O", "1a", 0.5809, 0.2197, 0.5377], ["O", "1a", 0.6148, 0.6808, 0.2202], ["O", "1a", 0.6596, 0.1625, 0.8771], ["O", "1a", 0.7246, 0.6392, 0.5692], ["O", "1a", 0.7694, 0.1123, 0.2525], ["O", "1a", 0.8339, 0.5682, 0.9308], ["O", "1a", 0.8835, 0.0635, 0.63], ["O", "1a", 0.9389, 0.5455, 0.3219]], "relaxed_in": "r²SCAN+U (U = 1 eV on V)", "starting_structure": "a calculated one from the Materials Project"}, "values": {"formation_energy_with_its_atom_put_in_its_element_eV": 1.38, "element_as": "V's fitted energy", "change_of_net_moment_muB": 1.0}, "ground_state": {"method": "r²SCAN+U", "program": "dft", "energy_above_hull_meV_per_atom": 4, "magnetic_order": "antiferromagnetic"}, "notes_on_the_results": {"notes": ["Those differ slightly, which adds to the error of any difference between the runs, and can by itself fail a check.", "Of the sites that DFT relaxed, the cheapest is V13.", "Relaxing moves the nearest atoms: 6 O by between 0.06 Å inwards and 0.23 Å outwards. The distances that shorten by 0.4 Å or more, to under 3.6 Å, are 2 O–Sr from 3.00 to 2.53 Å. One further Sr atom moves by 0.8 Å.", "The crystal's gap in r²SCAN+U is 0.71 eV, and the vacancy leaves no level deep in it, and no free electrons or holes.", "If V's charge in the crystal is +3, as was assumed, its vacancy leaves three holes. A U can hold them on single atoms, so relaxations were started with them on chosen atoms, and with none chosen. In the lowest, they go mainly to 1 V at 2.7 Å, 1 V at 2.8 Å, 2 V at 2.9 Å, 1 V at 3.0 Å and 1 V at 5.3 Å from the empty site. The moment within those atoms' spheres is 1.4 to 1.5 μB, against 1.7 to 1.9 in the crystal. Of the four starts, one ended in that state. The start on 1 V at 2.7 Å, 1 V at 2.9 Å and 1 V at 3.0 Å ended with them on 1 V at 2.7 Å, 1 V at 2.8 Å, 2 V at 2.9 Å, 1 V at 3.0 Å and 1 V at 5.3 Å, 0.05 eV higher. The start on 1 V at 2.7 Å and 2 V at 4.0 Å ended with them on 1 V at 2.7 Å, 1 V at 2.8 Å, 2 V at 2.9 Å, 1 V at 3.0 Å and 1 V at 5.3 Å, 0.05 eV higher. The start with none chosen ended with them on 1 V at 2.7 Å, 1 V at 2.8 Å, 2 V at 2.9 Å, 1 V at 3.0 Å and 1 V at 3.1 Å, 0.12 eV higher, and with a net moment of 3.0 μB in the cell against the lowest's 1.0. No start put a lone hole on a single anion. Other placements may be lower.", "A learned potential (PET-OMat) gave DFT its first guesses. It also pushed the atoms around this vacancy to look for other minima, and the lowest that it reached in that way led DFT to the form that counts. Such a search can miss a still lower one. Five further starting structures for DFT, on one of the sites, had a new bond or two between the vacancy's anions, or one anion moved into the empty site. Those gave no clearly lower form. Also relaxed: V1, 0.01 eV higher (its largest move is Sr's 0.72 Å and its shortest new contact is O–Sr at 2.53 Å); V10, 0.06 eV higher (its largest move is Sr's 0.30 Å); V4, 0.10 eV higher (its largest move is Sr's 0.28 Å); V9, 0.12 eV higher; V13 from its first guess, 0.13 eV higher; V6, 0.13 eV higher; V5 from its first guess, 0.13 eV higher; V8, 0.15 eV higher; V13 from a starting structure with bonded anions, 0.16 eV higher; V5 from a pushed guess, 0.18 eV higher; V3 from its first guess, 0.18 eV higher; V11, 0.18 eV higher; and 5 more.", "The remaining notes are on the crystal's structure and ground state.", "The crystal's relaxation began in space group R-3 with 32 atoms in the primitive cell, and didn't keep that symmetry."]}, "run_times": {"this_property": ["The learned potential PET-OMat, relaxations of a supercell with a vacancy (127 atoms, 13 defect positions): 12 min on 16 vCPUs (AMD EPYC).", "r²SCAN+U relaxation in a fixed cell, 79 runs (8 k-points, spin-polarised): from 8.9 min (127 atoms, 8 steps) to 33 min (127 atoms, 24 steps) on 16 vCPUs (AMD EPYC), summing to 26 h.", "r²SCAN+U single point, 2 runs (64 atoms, spin-polarised): 69 s (16 k-points) and 3.9 min (72 k-points) on 16 vCPUs (AMD EPYC).", "r²SCAN+U relaxation in a fixed cell, with its SCF unconverged, 2 runs (127 atoms, 8 k-points, spin-polarised): 40 to 46 min each on 16 vCPUs (AMD EPYC).", "r²SCAN+U relaxation in a fixed cell, 2 runs (127 atoms, 8 k-points, spin-polarised): 9.8 h (12 steps) and 13 h (22 steps) on 32 vCPUs (Intel Xeon).", "r²SCAN+U single point, 9 runs (36 k-points, spin-polarised): from 9.3 min (127 atoms) to 21 min (128 atoms) on 16 vCPUs (AMD EPYC), summing to 1.9 h.", "Together these used 1201 vCPU-hours.", "Its runs, timed or not, include those on the perfect crystal, but not any shared ones behind its element's energy."]}}